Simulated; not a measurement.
{"material": "amorphous B₅₂Si₄₈ oxide", "nominal_atomic_percent": {"B": 18.98, "O": 63.5, "Si": 17.52}, "how_its_cells_were_made": "The learned potential PET-MAD-S 1.6 cooled 6 melts of about 100 atoms (starting temperature 3700 to 4500 K) at 100 to 120 K/ps, with its pressure corrected to DFT's, to 45% of their starting temperature, and then to 300 K in a few ps. VASP, in r²SCAN+rVV10 without spin, then relaxed each glass's atoms and volume at 0 K. Springs kept the hot anions from pairing. So fast a quench leaves more disorder than a real glass has, and the composition may really crystallise or unmix.", "cell": "Number 4 of 6. One cell's values scatter about the glass's.", "atoms_in_the_cell": {"B": 20, "O": 66, "Si": 18}, "structure": {"method": "A learned potential's quench, last relaxed in r²SCAN+rVV10 by our DFT code.", "cubic_cell_side_angstrom": 11.044, "positions_angstrom": {"B": [[7.52, 9.34, 1.7], [4.15, 4.79, 8.69], [9.19, 2.99, 6.28], [5.08, 2.34, 1.15], [9.82, 4.07, 0.66], [1.06, 3.51, 10.57], [0.61, 10.29, 7.07], [0.05, 10.98, 0.56], [10.36, 5.03, 6.58], [7.06, 8.95, 7.23], [7.01, 6.39, 2.48], [6.4, 0.22, 6.73], [6.88, 5.15, 4.53], [9.53, 6.31, 2.01], [1.98, 3.63, 8.27], [2.41, 8.89, 8.31], [2.64, 2.85, 1.46], [8.55, 8.08, 3.56], [1.35, 1.03, 2.31], [6.11, 3.97, 9.76]], "O": [[10.72, 11.03, 10.28], [2.13, 2.94, 7.09], [5.79, 10.24, 9.95], [3.59, 1.99, 5.01], [5.39, 7.61, 10.25], [10.56, 10.86, 7.65], [4.94, 5.75, 8.03], [5.91, 8.63, 7.89], [9.23, 8.09, 4.69], [1.94, 7.6, 8.15], [0.7, 0.5, 3.51], [3.77, 8.96, 2.53], [7.92, 7.93, 6.94], [4.77, 3.88, 9.5], [0.59, 10.14, 5.73], [10.32, 3.74, 6.16], [2.81, 4.73, 8.49], [4.01, 3.0, 1.62], [6.32, 5.96, 3.53], [4.89, 0.39, 3.27], [1.79, 7.83, 1.12], [10.62, 7.97, 6.99], [8.97, 3.02, 0.49], [8.78, 2.13, 5.3], [2.44, 4.47, 4.9], [8.41, 6.77, 2.83], [8.19, 1.93, 2.75], [8.72, 1.09, 8.95], [8.0, 7.19, 10.05], [7.56, 0.81, 0.37], [1.05, 3.28, 9.2], [2.19, 3.25, 0.21], [9.38, 5.89, 6.11], [10.51, 7.89, 10.56], [4.51, 3.91, 6.37], [1.71, 9.95, 7.84], [8.88, 9.53, 9.21], [2.9, 10.46, 4.48], [8.44, 9.0, 0.76], [2.71, 6.62, 3.29], [1.87, 2.39, 2.45], [1.57, 6.91, 5.61], [4.97, 1.08, 0.56], [0.44, 1.05, 1.16], [6.2, 2.22, 4.52], [7.76, 4.21, 4.11], [1.25, 8.84, 3.49], [9.3, 5.13, 1.44], [6.59, 6.67, 1.27], [6.93, 2.92, 9.5], [4.13, 6.4, 5.54], [6.53, 1.35, 7.46], [0.01, 9.76, 1.22], [6.62, 5.1, 10.29], [11.03, 4.15, 0.12], [6.32, 2.94, 1.25], [6.33, 9.91, 1.43], [7.31, 10.23, 6.84], [5.38, 0.12, 5.84], [6.54, 5.38, 5.82], [2.52, 0.13, 1.96], [10.51, 7.2, 2.0], [0.34, 5.5, 7.37], [8.45, 3.18, 7.42], [7.85, 9.08, 3.03], [3.57, 9.1, 9.0]], "Si": [[5.05, 5.43, 6.44], [7.78, 2.19, 1.19], [3.1, 3.29, 5.82], [6.61, 6.65, 10.67], [2.71, 6.08, 4.81], [3.56, 10.54, 2.98], [6.14, 11.04, 0.27], [0.23, 8.21, 0.93], [9.27, 7.5, 6.22], [0.9, 7.01, 7.07], [1.29, 10.29, 4.3], [8.97, 8.43, 10.37], [4.96, 1.19, 4.69], [2.41, 8.07, 2.62], [9.75, 10.91, 9.03], [7.66, 2.11, 8.33], [5.13, 8.9, 9.28], [7.73, 2.57, 4.15]]}}, "density": {"method": "The volume that VASP's r²SCAN+rVV10 gave after the learned potential's quench.", "known_error": "It was 4% from the measured density (root mean square) in 45 oxide glasses and dense films.", "g_per_cm3": 2.19}, "thermal_conductivity": {"method": "Calculated by the harmonic theory of Allen and Feldman, in r²SCAN+rVV10 without spin, by our plane-wave PAW DFT code. That relaxed the cell's atoms again at its volume, to 0.003 eV/Å, and found its force constants by perturbation theory, at 500 eV and Γ. They were interpolated to 4×4×4 wavevectors, with the long-ranged forces of the Born charges. A mode's diffusivity sums its couplings to the others by the heat flux, and we gave that sum's delta function a Gaussian's standard deviation of 1.8 meV, which is four spacings of the lower half of the modes. The modes have Bose–Einstein statistics, and the structure is frozen at every temperature. Anharmonicity, the long free paths of sound waves, any electrons' heat and a film's interfaces are left out.", "known_error": "It usually reads low, and it failed its check on films. For about 55 bulk oxide glasses at room temperature, it gave a median 0.8 of the measured value, and 0.65 to 1.1 for eight in ten. About a quarter of those were measured as diffusivities, which we multiplied by our own heat capacities. For 19 oxide and nitride films the median was 0.8 too, but that range was 0.5 to 1.6, and it predicted the changes between one laboratory's films no better than assuming none. In–Zn and In–Ga–Zn oxides read 0.45 to 0.75, and no oxide of Hf or Zr could be checked. Other temperatures are nearly unchecked, and the cold values can be much lower still, as Si₃N₄'s was at 100 K.", "at_300_k_w_per_m_k": 0.693, "along_x_y_and_z_at_300_k_w_per_m_k": [0.693, 0.653, 0.732], "by_temperature_w_per_m_k": {"100 K": 0.325, "150 K": 0.452, "200 K": 0.551, "250 K": 0.629, "300 K": 0.693, "400 K": 0.788, "500 K": 0.853, "600 K": 0.898}}, "dielectric_response": {"method": "Perturbation theory in r²SCAN+rVV10 by our DFT code, on a shifted 2×2×2 mesh, with the ions' part from the harmonic modes at Γ. One soft mode can dominate that part in a cell.", "known_error": "These weren't themselves checked against measurements. In 356 oxide cells both constants were a median 2% above those of a method in VASP, whose static constant erred by about 25% against measured oxides. That one was 1.6 to 1.8 times too high for five of nine films with much La or Zr, and only 0.4 to 0.6 of the four highest measured constants, those of Nb₂O₅, SrTa₂O₆, LaLuO₃ and a bismuth borate.", "electronic_dielectric_constant": 2.23, "static_dielectric_constant": 3.82, "mean_born_charges_e": {"B": 2.3, "O": -1.57, "Si": 3.21}}, "run_times": ["r²SCAN+rVV10 relaxation, perturbation theory with a field and Allen–Feldman sums in our DFT code (104 atoms): 456 s on 16 vCPUs (AMD EPYC)."]}